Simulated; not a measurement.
{"formula": "Sc5TiZn4", "space_group": "P4/mmm", "property": "magnetic moments under pressure", "method": {"name": "r²SCAN, from cells of slightly less and more volume with the shape and atoms relaxed, at 0 K", "program": "dft", "known_error": "In our tests of r²SCAN on three strongly magnetic metals, the net moment's fall with pressure was within 12% of the measured one in two of them, but three times too small in YFe₂, and in 29 crystals whose d ln m/d ln V was 1 or more, another meta-GGA found no magnetic order in half, and typically differed by a factor of two in the rest."}, "notes": ["The remaining notes are on the crystal's structure and ground state.", "r²SCAN can give a metal moments that are too large, or that the real one lacks, and can choose the wrong order."], "structure": {"cell": {"a": 3.293, "c": 17.582}, "sites": [["Sc", "1a", 0, 0, 0], ["Sc", "2g", 0, 0, 0.1918], ["Sc", "2g", 0, 0, 0.3869], ["Ti", "1d", 0.5, 0.5, 0.5], ["Zn", "2h", 0.5, 0.5, 0.0956], ["Zn", "2h", 0.5, 0.5, 0.29]], "relaxed_in": "r²SCAN", "starting_structure": "a calculated one from the Alexandria database"}, "values": {"log_moment_slope_with_log_volume": 1.18, "hydrostatic_bulk_modulus_GPa": 79.0}, "ground_state": {"method": "r²SCAN", "program": "dft", "energy_above_hull_meV_per_atom": 32, "magnetic_order": "antiferromagnetic"}, "notes_on_the_results": {"notes": ["With 2% less and more volume (steps of 0.02 in ln V), and the shape and atoms relaxed, in the same magnetic order, the pressure changes by +1.64 and −1.52 GPa, which is a bulk modulus of 79.0 GPa. Each 1% of volume changes a by 0.33% and c by 0.34%.", "The integral of the spin density's size, which is 0.21 μB per atom, changes by −2.36% when squeezed and by +2.36% when stretched, so d ln m/d ln V is 1.18."]}, "run_times": {"this_property": ["r²SCAN relaxation in a fixed cell, 5 runs (20 atoms, 256 k-points, spin-polarised): from 28 s (1 step) to 69 s (3 steps) on 16 vCPUs (AMD EPYC), summing to 4.2 min."]}}